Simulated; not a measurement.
{"fragment": "Si", "formula": "Si", "covered_by": "O*, 15 in the cell, or 13.0 a nm²", "face": "NiSi(111)", "about": "Part of a network of reactions for the thermal atomic layer deposition of NiSi on itself. The slab was cut from the crystal at rev-vdW-DF2's lattice (a = 5.156, b = 3.364, c = 5.600 Å), and is 8.2 Å thick, with its lowest 57% of atoms held and Ni and Si outermost. In rev-vdW-DF2 it had the lowest surface energy, by only 1 to 3%, of 39 endings of 9 low-index faces that aren't polar, each in its smallest cell, at chemical potentials midway between those of the film's equilibria with its two neighbouring solids. In rev-vdW-DF2's tests of this slab with Cl, CO and an adatom, a finer k-mesh than the energies' moved an energy of adsorption by up to 0.01 eV (0.8%), a wider cell (where the site was the same) by 0.009 eV (0.7%), and more held layers by 0.03 eV (2.3%), where the percentages are of those energies' mean size.", "method": "Plane-wave PAW DFT in our DFT code. rev-vdW-DF2 made the structures and vibrations, from starts that learned potentials proposed, and r²SCAN+rVV10, optB88-vdW and RPBE are single points on those structures. optB88-vdW is close kin to rev-vdW-DF2, so their agreement shows little. RPBE has no dispersion, so it binds large fragments too weakly, to the slab and to each other. A star marks what is adsorbed. Energies are electronic, with no zero-point energy unless they say so. PET-MAD ran with D3 dispersion. The slab is Ni42Si48, with its lowest 51 atoms held, in a cell of 1.16 nm² by 22.5 Å, with a dipole correction. Its k-mesh is 2×2 shifted for structures and 3×3 shifted for energies, which are extrapolated from a Gaussian smearing of 0.2 eV. Each energy had a search for lower electronic states. rev-vdW-DF2's also tested for a magnet, and the other methods have spin only where it found one. In a bond or a structure the slab's atoms are marked (s) and the layer's (l), and z is from the slab's highest atom under the layer alone. Atoms count as bonded within 1.22 times the sum of their covalent radii plus 0.1 Å, and hollows of different stacking aren't told apart. Wavenumbers are with the slab held still, so by the reduced mass the stretch of a bond to one of its atoms is too low, by up to about half where that atom is much the lighter. The layer is held still too, so the stretch of a heavy atom's bond to one of its light atoms can be several times too low. The layer's copies are spectators, and whatever the equation names is added to them. Every structure has that same count, which stay whole on the slab but are arranged anew, and its energy is taken against the layer alone, as its own search arranged it, which needn't be the lowest way. What is added can squeeze the spectators into the rest of a small cell, which can cost more than on a wide face at this coverage. Only a metal atom that is added, bare or in a complex, may bond to spectators, and not if one of its ligands is their like. Any other bond to one counts as another species, and so as another step. Whether such a layer would form, or last at a process's temperature, isn't tested here.", "the_layer_alone_in_rev-vdW-DF2": {"copies_by_their_bonds": {"O to 2 Si": 9, "O to 1 Ni and 2 Si": 3, "O to 2 Ni and 1 Si": 2, "O to 3 Si": 1}, "copies_under_a_slab_atom": 1, "it_rebuilds_the_face": "It moves atoms of the slab by up to about 1.6 Å."}, "known_errors": ["Against 9 binding energies of H, O and small molecules on Ru, Rh and Ir, derived from measurements, the mean absolute error was 0.33 eV (29% of the mean size) in rev-vdW-DF2, 0.49 (43%) in r²SCAN+rVV10, 0.33 (29%) in optB88-vdW and 0.29 (25%) in RPBE. In rev-vdW-DF2, all of them were too strong. RPBE's error is mostly that of NH₃ and two alkanes, which it binds too weakly or not at all. In rev-vdW-DF2, 7 differences between them of over 0.2 eV (0.61 on average) were 25% off, and 100% had the right sign. So rev-vdW-DF2 missed our pass mark (0.2 eV and 25%, with differences under 50% off and 85% right in sign). Trends between faces are barely tested. No measured case had a halogen, a precursor or a large ligand, or was on Mo or a compound.", "No measured case had B, Si, P, a bare cluster or a C–C scission, and the error in an energy of formation grows with each atom.", "That check is of clean faces. Among spectators only two values were checked, water's binding among O on Ru and CO's barrier to burning among O on Rh (with 0.44 of a layer, against the measured 0.5), and the mean absolute error was 0.18 eV (20% of the mean size) in rev-vdW-DF2, 0.33 (37%) in r²SCAN+rVV10, 0.18 (21%) in optB88-vdW and 0.27 (30%) in RPBE. These are too few for a pass.", "A lower arrangement may exist. A fragment that is no step's reactant has seldom had such a start.", "Of 161 random states and tops on covered faces, a search twice as long from another seed found one lower by over 0.1 eV for 29 (18%), by 1.12 eV at most, and only a higher one for 25. It found one for 1 of the 2 that had none.", "In 14 random cases with no spin in the narrower cells, VASP's r²SCAN+rVV10 gave the saddles' heights over their two ends within 0.008 eV of this program's on average (1.0% of their mean size), and 0.04 eV at worst."], "search": "The learned potential PET-MAD relaxed 118 starts, and then 96 changes to the lowest. Some were set aside, as it bonded to a spectator (45 starts); one of the slab's atoms left its site (29 starts); two spectators came within bonding distance (9 starts). Another learned potential relaxed the lowest again. DFT relaxed 3 of the proposed structures.", "reaction": "SiH4(g) → Si* + 2 H2(g)", "its_energy_eV": {"covered": {"rev-vdW-DF2": 0.37, "r²SCAN+rVV10": 0.45, "optB88-vdW": 0.47, "RPBE": 0.75, "range": "0.38 eV, 75% of their mean size (0.10 eV without RPBE)", "signs": "agree"}, "clean": {"rev-vdW-DF2": -0.69, "r²SCAN+rVV10": -0.79, "optB88-vdW": -0.52, "RPBE": -0.48}}, "rise_from_the_clean_face_eV": {"rev-vdW-DF2": 1.06, "r²SCAN+rVV10": 1.23, "optB88-vdW": 0.99, "RPBE": 1.23, "range": "0.24 eV, 21% of their mean size (0.24 eV without RPBE)", "signs": "agree"}, "in_rev-vdW-DF2": {"bonded": "Si to 2 Ni and 3 Si", "bonded_on_the_clean_face": "Si to 2 Ni and 3 Si", "bonds_to_the_slab_Å": {"Si1–Ni(s)": [2.16, 2.48], "Si1–Si(s)": [2.65, 2.79, 2.92]}, "bader_charge_e": 0.51, "work_function_eV": {"the_layer_alone": 5.68, "with_it": 5.58}, "wavenumbers_cm-1": "129 165 335", "to_the_nearest_spectators_Å": ["Si1–O(l) 2.95", "Si1–O(l) 3.17", "Si1–O(l) 3.18"], "structure_Å": "Si1 0.00 0.00 0.56; Si(s) 1.79 0.02 -1.58; Ni(s) -0.28 0.76 -1.79; Si(s) -1.72 -2.29 0.03; Ni(s) 0.11 -1.50 -0.99; Si(s) -1.68 1.84 -0.34; O(l) 2.49 1.10 -0.55; O(l) -2.94 1.18 0.47; O(l) -1.06 2.99 0.71"}, "notes_on_the_results": {"doubts": ["Si*, with the layer, moves an atom of the slab by about 1.91 Å, so it doesn't simply lie on the face as that was cut."]}, "run_times": ["a search for a fragment's layers with the learned potential PET-MAD (111 atoms): 2,216 s on 16 vCPUs (AMD EPYC).", "anneals by molecular dynamics, and relaxations with a learned potential, and not DFT (105 atoms): 117 s on one shared H100.", "relaxations with a learned potential, and not DFT, 2 runs (105 to 106 atoms): 2 to 3 s each on one shared H100.", "rev-vdW-DF2 relaxation of a slab in our DFT code, 6 runs (105 to 106 atoms): 73 to 182 s each on 16 vCPUs (AMD EPYC, Intel Xeon).", "rev-vdW-DF2 single point on a slab in our DFT code, with a search for lower electronic states, 5 runs (105 to 106 atoms): 31 to 413 s each on 16 vCPUs (AMD EPYC, Intel Xeon).", "a search for a fragment's poses with the learned potential PET-MAD (91 atoms): 90 s on 16 vCPUs (AMD EPYC).", "a search for a fragment's poses among spectators with the learned potential PET-MAD (106 atoms): 1,725 s on 16 vCPUs (AMD EPYC).", "r²SCAN+rVV10 single point on a slab in our DFT code, with a search for lower electronic states, 3 runs (105 to 106 atoms): 121 to 206 s each on 16 vCPUs (AMD EPYC, Intel Xeon).", "optB88-vdW single point on a slab in our DFT code, with a search for lower electronic states, 3 runs (105 to 106 atoms): 62 to 149 s each on 16 vCPUs (AMD EPYC).", "RPBE single point on a slab in our DFT code, with a search for lower electronic states, 3 runs (105 to 106 atoms): 37 to 57 s each on 16 vCPUs (AMD EPYC).", "rev-vdW-DF2 force constants of an adsorbate by finite differences in our DFT code (106 atoms): 75 s on 16 vCPUs (AMD EPYC)."]}